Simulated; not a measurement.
{"formula": "BaReO4F", "space_group": "C2/m", "property": "electric field gradients and quadrupole couplings", "method": {"name": "r²SCAN", "program": "dft", "known_error": "In our tests on 74 crystals, 83 quadrupole couplings of various elements lay typically 10% from the measured ones, and within 25% four times in five, though small ones can be far off."}, "notes": ["The gradients are for atoms at rest. Vzz is the tensor's principal value of largest size. A coupling is the size of eQVzz/h, for the isotope's tabulated quadrupole moment Q (Stone, IAEA, INDC(NDS)-0833, 2021). A site's number counts its element's sites in the structure's order. The gradients are calculated with harder PAW data than usual, which can change the gradients at elements other than Re by about a tenth.", "Spin–orbit coupling is left out, which can move the gradients at and beside Re. In our tests it moved some heavy elements' by next to nothing, and Bi's in Bi₂Se₃ by over half.", "The remaining notes are on the crystal's structure and ground state.", "The gap in r²SCAN is typically 20 to 30% too narrow, by our tests."], "caution": "The crystal's structure or ground state is in some doubt; see the notes after the results.", "structure": {"cell": {"a": 9.132, "b": 8.376, "c": 7.603, "beta": 98.02}, "sites": [["Ba", "4i", 0.1923, 0, 0.165], ["Re", "4i", 0.3336, 0, 0.7373], ["O", "4i", 0.2244, 0, 0.5322], ["O", "4i", 0.4869, 0, 0.3087], ["O", "8j", 0.1753, 0.3274, 0.1371], ["F", "4i", 0.0824, 0, 0.8336]], "relaxed_in": "r²SCAN", "starting_structure": "a calculated one from the Alexandria database"}, "values": {"sites": {"Ba": {"Vzz_1e21_V_per_m2": -9.1, "asymmetry": 0.14, "isotope": "137Ba", "quadrupole_coupling_size_MHz": 51.9, "highest_NQR_line_MHz": 26.0}, "Re": {"Vzz_1e21_V_per_m2": 21.6, "asymmetry": 0.47, "Vzz_axis": "towards a neighbouring O", "isotope": "187Re", "quadrupole_coupling_size_MHz": 1013, "highest_NQR_line_MHz": 292}, "O1": {"Vzz_1e21_V_per_m2": 2.71, "asymmetry": 0.42, "isotope": "17O", "quadrupole_coupling_size_MHz": 1.68, "highest_NQR_line_MHz": 0.487}, "O2": {"Vzz_1e21_V_per_m2": 2.41, "asymmetry": 0.26, "isotope": "17O", "quadrupole_coupling_size_MHz": 1.49, "highest_NQR_line_MHz": 0.441}, "O3": {"Vzz_1e21_V_per_m2": 3.25, "asymmetry": 0.75, "isotope": "17O", "quadrupole_coupling_size_MHz": 2.01, "highest_NQR_line_MHz": 0.554}, "F": {"Vzz_1e21_V_per_m2": 4.21, "asymmetry": 0.33}}}, "ground_state": {"method": "r²SCAN", "program": "dft", "energy_above_hull_meV_per_atom": 80, "magnetic_order": "none"}, "notes_on_the_results": {"notes": ["By Löwdin's projections, Re's d orbitals hold 4.57 electrons, and dxy + dx²−y² − (dxz + dyz)/2 − dz² is +0.04, with z along the axis of Vzz. These counts move charge from anions to cations, so they compare only between sites with like neighbours, and to about 0.03 electron. A positive imbalance makes Vzz more positive, but uneven p orbitals, which aren't counted, often outweigh it.", "The remaining notes are on the crystal's structure and ground state.", "The crystal's relaxation moved far from the starting structure."]}, "run_times": {"this_property": ["r²SCAN single point with electric field gradients (14 atoms, 147 k-points, 800 eV cutoff): 15 s on 16 vCPUs (AMD EPYC).", "r²SCAN single point (14 atoms, 147 k-points): 9 s on 16 vCPUs (Intel Xeon).", "Together these used 6.4 vCPU-minutes."]}}